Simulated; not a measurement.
{"conductor": "Al3Sc (L12)", "grain_boundary": "asymmetric 35.4° boundary (1 -4 1)/(-11 -4 5) (Σ27)", "guest": "H", "series": ["1.88 guests per nm² at the asymmetric 35.4° boundary (1 -4 1)/(-11 -4 5) (Σ27) of Al3Sc (L12)"], "method_of_the_energies": "Plane-wave PAW DFT in our DFT code, at 0 K, without vibrations or spin–orbit coupling. The periodic cell has 396 atoms, and two boundaries about 16 Å apart, which an inversion makes alike. r²SCAN relaxed its atoms (to 0.015 eV/Å, on a coarser mesh, and without the program's test for saddles) and its third vector. The energies are single points on a mesh of 10 k-points in the whole zone, in a single layer along the normal, with a Gaussian smearing of 0.15 eV extrapolated to none, and with the search for lower electronic states on. Those in PBEsol and RPBE are on r²SCAN's structures, scaled evenly to each method's own bulk volume. The plane waves fade out smoothly around 540 eV in r²SCAN, 510 eV in PBEsol and 510 eV in RPBE. The segregation energy is the mean cost of moving a guest to the boundary from the perfect crystal, so a negative one favours the boundary. In the perfect crystal the guest is taken as an added atom, and has the lowest of 3 forms that r²SCAN relaxed, in holes that a learned potential proposed. That cell is fixed, and has 144 sites and 56 k-points. Any of the host's formula units that are gained or lost count at the bulk's energy. The clean boundary has the same cutoffs and k-points.", "method_of_the_resistance": "Landauer transmission at zero bias between two semi-infinite perfect crystals, from plane-wave PAW DFT in our DFT code, in r²SCAN, PBEsol and LAK (the meta-GGA of Lebeda, Aschebrock and Kümmel), all on one structure. The junction's potential comes from a slab of 574 atoms, with about 15 Å or more of each crystal, k-points that span 38 Å or more, a Gaussian smearing of 0.1 eV and no search for lower electronic states. Each crystal's potential comes from a bulk run of its own. The plane waves fade out smoothly around 540 eV in r²SCAN, 510 eV in PBEsol and 570 eV in LAK. The conductance per area, G, is averaged over the electrons' energies at 300 K, with the atoms at rest, and is summed over 26 inequivalent k-points in r²SCAN, on a fixed mesh of 8×6. With G₁ and G₂ the perfect crystals' ballistic conductances, the specific resistance is 1/G − (1/G₁ + 1/G₂)/2, a formula that takes the arriving electrons' directions to be randomised. 1 fΩ m² is 10⁻¹⁵ Ω m². The junction is one boundary of the periodic cell, cut midway to the next on each side, and not relaxed again. The program's second, refined self-consistent run was left out.", "structure_found_by": "The clean boundary is the lowest that r²SCAN relaxed after a search on learned potentials. Each of its repeats was given 4 guests. 4 independent searches, and one more from their best, made 7,550 trials on the learned NEP89 and PET-MAD-XS, many with annealing, that varied the guests' places and the host's atoms. The learned PET-MAD ranked the best, and another learned potential annealed the lowest again. r²SCAN relaxed 18 candidates, and this is the lowest that ended soundly, as the relaxation's mesh ranked them. No larger repeat was tried, and the search kept the boundary to a layer about 10 Å thick. The host could rebuild, so the added resistance includes any change of the host's own form, and the segregation energy any gain that the clean boundary's search had missed.", "tests": "For three lone O and C atoms at such boundaries in Ru and Cu, finer meshes at the boundary changed the segregation energy by at most 0.025 eV (2.5%). A finer sum over k-points, with 15 Å of each crystal in place of 11, changed the added resistance by at most 3% of itself. Thicker grains weren't tested with a guest. Without one, grains about 1.7 times as thick changed the resistance by 7% in MoSi2, by 4% in Cu and by under 2% in seven other conductors. On 15 ordered grain boundaries in 11 conductors, 25 Å of each crystal in the slab changed the resistance by at most 0.5%. As a second code, SIESTA with TBtrans repeated 21 of our smaller general boundaries and faults in PBEsol, on the same structures and by the same formula. Of those, 9 had guests, and all were drawn at random. Our DFT code's whole resistance differed from SIESTA's by a median 0.9%, and by at most 19%.", "lab_check": "We found no usable measurement of what a known amount of an impurity adds to a boundary's resistance. On elemental metals' clean boundaries this method missed its lab check, as in earlier studies, since real polycrystals resisted up to several times as much. These energies haven't been compared with measurements.", "geometry": {"chosen": "At random, from the boundaries with unlike planes on the two sides that fit a small periodic cell, are turned by over 15° and lie over 10° from a symmetric one, leaving out those near Σ3 to Σ11. It stands for a general boundary, but isn't a draw from a real film's.", "lower grain": {"plane": "(1 -4 1)", "along_x": "[-1 -1 -3]"}, "upper grain": {"plane": "(-11 -4 5)", "along_x": "[-1 -1 -3]"}, "disorientation_deg": 35.4, "that_smallest_equivalent_rotation's_axis_from_the_boundary's_normal_deg": 18, "sigma": 27, "largest_strain_of_either_grain_in_the_plane_percent": 0.0, "r²SCAN_lattice_constants_A": [4.087, 4.087, 4.087]}, "guests_per_nm2": 1.88, "segregation_energy_eV": {"r²SCAN": -0.91, "PBEsol": -0.83, "RPBE": -0.82}, "resistance": {"r²SCAN": {"specific_resistance_fOhm_m2": 1.75, "conductance_per_fOhm_m2": 0.2854, "perfect_crystal's_ballistic_conductance_per_fOhm_m2": {"lower grain": 0.577, "upper grain": 0.564}, "percent_of_channels_reflected": {"lower grain": 50.6, "upper grain": 49.4}, "percent_that_must_reflect_for_want_of_a_channel_at_the_same_wavevector_of_this_cell": {"lower grain": 6.0, "upper grain": 4.0}, "change_in_the_resistance_on_every_other_k_point_percent": 0.9}, "PBEsol": {"specific_resistance_fOhm_m2": 1.73, "conductance_per_fOhm_m2": 0.2881, "perfect_crystal's_ballistic_conductance_per_fOhm_m2": {"lower grain": 0.579, "upper grain": 0.568}, "percent_of_channels_reflected": {"lower grain": 50.3, "upper grain": 49.3}, "percent_that_must_reflect_for_want_of_a_channel_at_the_same_wavevector_of_this_cell": {"lower grain": 6.0, "upper grain": 4.0}, "change_in_the_resistance_on_every_other_k_point_percent": 0.9}, "LAK": {"specific_resistance_fOhm_m2": 1.77, "conductance_per_fOhm_m2": 0.2836, "perfect_crystal's_ballistic_conductance_per_fOhm_m2": {"lower grain": 0.576, "upper grain": 0.563}, "percent_of_channels_reflected": {"lower grain": 50.8, "upper grain": 49.6}, "percent_that_must_reflect_for_want_of_a_channel_at_the_same_wavevector_of_this_cell": {"lower grain": 6.0, "upper grain": 4.0}, "change_in_the_resistance_on_every_other_k_point_percent": 0.5}}, "its_range_across_methods_as_percent_of_their_mean": 2.4, "resistivity_that_one_such_boundary_across_a_line_every_10_nm_would_add_uOhm_cm": {"r²SCAN": 17.5, "PBEsol": 17.3, "LAK": 17.7}, "the_clean_boundary": {"r²SCAN_energy_J_m2": 1.17, "specific_resistance_fOhm_m2": {"r²SCAN": 1.77, "PBEsol": 1.74, "LAK": 1.78}}, "added_resistance": {"fOhm_m2": {"r²SCAN": -0.014, "PBEsol": -0.016, "LAK": -0.014}, "as_percent_of_the_clean": {"r²SCAN": -0.8, "PBEsol": -0.9, "LAK": -0.8}, "agreement": "It's within our margin of 1.5% in every method.", "fOhm_m2_on_every_other_k_point": {"r²SCAN": 0.001, "PBEsol": 0.001, "LAK": 0.002}}, "the_boundary": {"about": "In r²SCAN, against the perfect crystal with as many atoms. An atom is disturbed if its dozen or so nearest neighbours lie, as a root mean square, over 0.29 Å from their places on either side, where one of the wrong element counts as missing. Those counts, the distances and the holes are of the host's atoms alone. A guest's neighbours reach to 1.25 times its shortest bond to another element, allowing for the atoms' sizes.", "guests": [{"height_over_the_boundary's_plane_A": 1.7, "neighbours_A": [["Al", 1.82], ["Sc", 2.03], ["Sc", 2.05], ["Sc", 2.29]], "Voronoi_volume_A3": 12.2}, {"height_over_the_boundary's_plane_A": -1.1, "neighbours_A": [["Al", 1.75], ["Sc", 2.04], ["Sc", 2.04]], "Voronoi_volume_A3": 13.4}, {"height_over_the_boundary's_plane_A": 1.0, "neighbours_A": [["Al", 1.89], ["Sc", 2.07], ["Sc", 2.13], ["Sc", 2.25]], "Voronoi_volume_A3": 12.9}, {"height_over_the_boundary's_plane_A": -0.1, "neighbours_A": [["Al", 1.83], ["Sc", 1.94], ["Sc", 1.99]], "Voronoi_volume_A3": 12.7}], "the_guest_in_the_bulk": {"sort": "an added atom", "neighbours_A": [["Al", 1.82], ["Al", 1.82], ["Sc", 2.07], ["Sc", 2.07]], "Voronoi_volume_A3": 9.4}, "with_the_guests": {"repeat's_area_A2": 212.6, "excess_volume_A3_per_A2": 0.46, "disturbed_atoms_per_nm2": 32.5, "thickness_of_their_layer_A": 7.1, "change_in_pairs_within_3.49_A_per_nm2": {"Al–Al": -8.9, "Al–Sc": -9.9, "Sc–Sc": 3.3}, "shortest_distances_A": {"Al–Al": {"here": 2.54, "in_the_bulk": 2.89}, "Al–Sc": {"here": 2.73, "in_the_bulk": 2.89}, "Sc–Sc": {"here": 3.26, "in_the_bulk": 4.09}}, "roomiest_hole's_distance_to_its_atoms_A": {"here": 2.43, "in_the_bulk": 2.04}}, "clean": {"repeat's_area_A2": 212.6, "excess_volume_A3_per_A2": 0.44, "disturbed_atoms_per_nm2": 32.5, "thickness_of_their_layer_A": 7.0, "change_in_pairs_within_3.49_A_per_nm2": {"Al–Al": -8.9, "Al–Sc": -9.4, "Sc–Sc": 3.3}, "shortest_distances_A": {"Al–Al": {"here": 2.54, "in_the_bulk": 2.89}, "Al–Sc": {"here": 2.73, "in_the_bulk": 2.89}, "Sc–Sc": {"here": 3.22, "in_the_bulk": 4.09}}, "roomiest_hole's_distance_to_its_atoms_A": {"here": 2.42, "in_the_bulk": 2.04}}}, "structure": {"repeat_in_the_plane_A": [[13.5538, 0.0, 0.0], [-6.1608, 15.6828, 0.0]], "lower_crystal": {"fills_the_heights_below_A": -0.241, "vectors_A": [[2.4643, 5.2276, 0.0], [-11.0895, 5.2276, 0.0], [-3.6965, -1.4521, 0.9632]], "atoms_A": [["Sc", 1.848, 11.907, -0.963], ["Al", -0.616, 11.472, -2.408], ["Al", -0.616, 13.069, 0.0], ["Al", 0.616, 14.085, -2.408]]}, "atoms_between_A": [["Al", 7.997, 2.619, -0.007], ["Sc", -1.839, 10.452, 0.0], ["Al", -3.08, 7.841, 0.0], ["Sc", 6.777, 0.0, 0.0], ["Sc", 9.232, 5.231, 0.0], ["Al", -0.604, 13.064, 0.007], ["Al", -0.618, 1.882, 0.459], ["Al", 0.614, 4.494, 0.461], ["Al", 5.553, 14.96, 0.483], ["Al", 3.094, 9.726, 0.483], ["Al", 1.849, 7.098, 0.482], ["Al", 4.332, 12.343, 0.485], ["Sc", 5.533, 3.781, 0.934], ["Al", 6.769, 6.396, 0.937], ["Al", 4.308, 1.157, 0.949], ["Al", -4.312, 11.617, 0.972], ["Sc", 8.012, 9.001, 0.972], ["Sc", -3.074, 14.23, 0.985], ["Al", 10.464, 3.047, 1.415], ["Al", -1.844, 5.673, 1.428], ["Al", 9.241, 0.454, 1.432], ["Al", 1.86, 13.516, 1.449], ["Al", 0.625, 10.885, 1.463], ["Al", -0.615, 8.267, 1.474], ["Sc", 1.829, 2.312, 1.919], ["Sc", 4.298, 7.551, 1.937], ["Al", 5.554, 10.165, 1.946], ["Al", 3.073, 4.921, 1.953], ["Al", -5.541, 15.395, 1.959], ["Sc", 6.781, 12.795, 1.965], ["Al", 9.249, 6.834, 2.392], ["Al", 6.781, 1.627, 2.409], ["Al", -0.603, 14.688, 2.414], ["Al", -3.058, 9.457, 2.421], ["Al", -1.832, 12.045, 2.428], ["Al", 7.977, 4.205, 2.43], ["Al", -0.633, 3.481, 2.865], ["Sc", 11.695, 0.87, 2.874], ["Sc", 0.595, 6.079, 2.883], ["Sc", 3.102, 11.34, 2.895], ["Al", 1.841, 8.695, 2.898], ["Al", 4.329, 13.952, 2.914], ["Al", 4.333, 2.688, 3.323], ["Al", 5.583, 5.39, 3.333], ["Al", 6.76, 7.976, 3.364], ["Al", 3.073, 0.147, 3.387], ["Al", 8.006, 10.632, 3.39], ["Al", -4.311, 13.225, 3.413], ["Sc", 10.466, 4.671, 3.771], ["Sc", 1.883, 15.145, 3.823], ["Al", 9.212, 2.066, 3.861], ["Al", 0.646, 12.534, 3.882], ["Sc", -0.593, 9.853, 3.9], ["Al", -1.813, 7.27, 4.003], ["Al", 1.735, 3.867, 4.326], ["Al", 4.313, 9.12, 4.367], ["Al", 3.016, 6.58, 4.369], ["Al", 0.603, 1.298, 4.391], ["Al", 5.513, 11.794, 4.391], ["Al", 6.775, 14.419, 4.397], ["Sc", 9.241, 8.439, 4.733], ["Al", 5.566, 0.563, 4.765], ["Sc", -1.845, 13.666, 4.789], ["Al", 8.007, 5.828, 4.825], ["Al", -3.035, 11.032, 4.874], ["Sc", 6.714, 3.219, 5.026], ["Al", 1.892, 10.327, 5.17], ["Al", 11.705, 2.498, 5.21], ["Al", 3.079, 13.002, 5.335], ["Al", 4.17, 4.387, 5.338], ["Al", 4.375, 15.567, 5.344], ["Al", -0.683, 5.128, 5.371], ["Al", 0.646, 7.605, 5.456], ["Al", 6.735, 9.569, 5.702], ["Sc", 3.134, 1.756, 5.801], ["Sc", 7.976, 12.283, 5.807], ["Sc", 5.53, 6.917, 5.832], ["Al", -4.276, 14.863, 5.856], ["Al", 9.311, 3.679, 6.173], ["Al", -0.539, 11.558, 6.184], ["Al", 8.079, 1.002, 6.221], ["Al", 10.389, 6.199, 6.26], ["Al", 0.678, 14.183, 6.311], ["H", 6.8, 2.083, 6.721], ["Al", 5.454, 13.346, 6.761], ["Al", 3.105, 7.971, 6.813], ["Sc", 2.015, 5.217, 6.821], ["Sc", 4.163, 10.657, 6.825], ["Al", 0.035, 3.151, 6.939], ["Sc", 13.035, 0.278, 6.943], ["Sc", -1.665, 8.699, 6.953], ["Al", 9.217, 10.144, 7.036], ["Al", -1.699, 15.101, 7.157], ["Al", 8.158, 7.59, 7.172], ["Al", -3.01, 12.672, 7.439], ["Al", 7.203, 5.17, 7.501], ["Al", 10.564, 1.748, 7.519], ["Al", 1.148, 9.767, 7.532], ["H", -2.461, 7.048, 7.725], ["Al", 4.745, 3.891, 7.766], ["Al", 1.939, 12.346, 7.799], ["Sc", 3.204, 14.858, 7.923], ["Al", 6.7, 10.738, 8.076], ["Al", 2.138, 2.453, 8.245], ["Al", 1.037, 7.281, 8.42], ["Sc", -1.27, 5.702, 8.442], ["Sc", 7.374, 2.614, 8.601], ["Al", 9.866, 4.161, 8.699], ["Al", 7.497, 13.379, 8.717], ["Al", -0.497, 11.894, 8.739], ["H", 7.465, 15.262, 8.8], ["Al", 5.968, 7.614, 8.822], ["Al", 4.731, 1.286, 8.904], ["Sc", -3.965, 15.351, 8.965], ["Al", -2.678, 10.44, 9.048], ["Al", 3.631, 6.167, 9.079], ["Al", 8.482, 9.085, 9.296], ["H", 4.5, 14.464, 9.456], ["Sc", 4.769, 12.45, 9.477], ["Al", 12.252, 2.954, 9.478], ["Al", 1.113, 4.607, 9.483], ["Al", 2.465, 10.661, 9.714], ["Al", 0.97, 15.663, 9.748], ["Al", 9.684, 1.536, 9.899], ["Al", -1.418, 14.206, 9.923], ["Al", -2.592, 7.856, 9.948], ["Sc", -0.163, 9.311, 9.962], ["Sc", 8.481, 6.344, 10.053], ["Al", 6.049, 4.866, 10.107], ["Al", -3.822, 12.678, 10.205], ["Al", 4.886, 9.685, 10.373], ["Sc", 3.558, 3.44, 10.422], ["Sc", 12.191, 0.179, 10.427], ["Al", 7.304, 11.26, 10.547], ["Al", 1.073, 1.841, 10.608], ["Al", 2.37, 8.169, 10.715], ["Sc", 1.08, 13.008, 10.903], ["Al", -0.154, 6.699, 10.944], ["Al", 3.483, 14.522, 10.959], ["Al", 10.961, 5.198, 11.012], ["Al", 8.486, 3.685, 11.155], ["Al", 6.04, 2.19, 11.269], ["Al", -1.383, 11.526, 11.303], ["Al", 3.565, 0.692, 11.437], ["Sc", -3.831, 10.05, 11.57], ["Sc", 4.838, 7.039, 11.598], ["Al", 7.258, 8.532, 11.607], ["Al", -5.06, 14.875, 11.651], ["Al", 2.341, 5.575, 11.851], ["Al", 6.028, 13.383, 11.865], ["Al", 3.553, 11.882, 12.004], ["Sc", -0.132, 4.061, 12.009], ["Al", 10.982, 2.509, 12.096], ["Al", 1.104, 10.378, 12.228], ["Sc", 8.464, 1.037, 12.351], ["Al", -0.148, 15.213, 12.384], ["Al", -1.384, 8.852, 12.422], ["Al", 9.715, 7.35, 12.527], ["Al", 7.255, 5.869, 12.621], ["Sc", -2.599, 13.727, 12.639], ["Al", 4.801, 4.395, 12.783], ["Al", 8.492, 12.243, 12.871], ["Al", 2.324, 2.864, 12.948], ["Sc", 6.012, 10.719, 13.002], ["Al", -0.165, 1.356, 13.069], ["Al", 3.567, 9.211, 13.108], ["Al", 4.81, 15.555, 13.225], ["Sc", 1.095, 7.714, 13.332], ["Al", 2.286, 14.043, 13.435], ["Al", -1.374, 6.208, 13.488], ["Sc", 9.721, 4.696, 13.59], ["Al", -0.128, 12.574, 13.612], ["Al", 7.251, 3.216, 13.744], ["Al", -2.596, 11.079, 13.859], ["Sc", 4.796, 1.713, 13.886], ["Al", 8.466, 9.55, 14.01], ["Al", 2.323, 0.227, 14.052], ["Al", 6.007, 8.051, 14.099], ["Sc", 7.261, 14.399, 14.247], ["Al", 3.569, 6.571, 14.256], ["Al", 4.789, 12.902, 14.41], ["Al", 1.109, 5.058, 14.427], ["Al", -1.362, 3.555, 14.551], ["Sc", 2.335, 11.398, 14.595], ["Al", 9.724, 2.047, 14.697], ["Al", -0.128, 9.904, 14.784], ["Al", 7.242, 0.544, 14.877], ["Sc", -2.604, 8.404, 14.956], ["Al", -1.363, 14.74, 15.044], ["Al", 8.482, 6.887, 15.064], ["Sc", 6.023, 5.393, 15.206], ["Al", -3.827, 13.249, 15.247], ["Al", 3.566, 3.898, 15.373], ["Al", 7.251, 11.736, 15.414], ["Sc", 1.105, 2.396, 15.515], ["Al", 4.782, 10.227, 15.563], ["Al", 12.188, 0.885, 15.654], ["Al", 2.342, 8.734, 15.725], ["Sc", 3.554, 15.068, 15.828], ["Al", -0.134, 7.233, 15.892], ["Al", 1.096, 13.575, 16.027], ["Al", 10.953, 5.734, 16.027]], "upper_crystal": {"fills_the_heights_above_A": 16.108, "vectors_A": [[-13.5538, 0.0, 0.0], [6.1608, -15.6828, 0.0], [-4.9287, -3.001, 0.3211]], "atoms_A": [["Sc", 9.721, -0.607, 15.867], ["Al", 7.256, -2.107, 16.027], ["Al", 7.256, 0.555, 14.904], ["Al", 8.489, -1.623, 13.459]]}}, "run_times": ["search for the boundary's low forms, on the learned potentials NEP89, PET-MAD-XS and PET-MAD, 5 runs: 9,208 to 9,329 s each on 32 vCPUs (AMD EPYC, Intel Xeon).", "anneals by molecular dynamics, and relaxations with a learned potential, and not DFT (396 atoms): 709 s on one shared H100.", "r²SCAN relaxation of a form of the boundary, in our DFT code, 18 runs (396 atoms): 18 to 31 s each on one H100.", "r²SCAN single points of the grains' perfect crystals, in our DFT code (4 atoms): 10 s on one H200.", "r²SCAN relaxation of the clean boundary, in our DFT code (388 atoms): 11 s on one H200.", "relaxations of the guest in the perfect crystal's holes, on the learned potential PET-MAD (145 atoms): 75 s on 32 vCPUs (Intel Xeon).", "r²SCAN relaxation of the guest in the perfect crystal, in our DFT code, 3 runs (145 atoms): 110 to 325 s each on 16 vCPUs (AMD EPYC, Intel Xeon, Intel Xeon Platinum 8488C).", "r²SCAN single point of the perfect supercell, in our DFT code, 2 runs (144 atoms): 13 to 31 s each on one H200.", "r²SCAN single point of the guest in the perfect crystal, in our DFT code (145 atoms): 61 s on one H100.", "PBEsol relaxation of the bulk, in our DFT code (4 atoms): 6 s on 16 vCPUs (AMD EPYC).", "PBEsol single point of the guest in the perfect crystal, in our DFT code (145 atoms): 42 s on one H100.", "PBEsol single point of the perfect supercell, in our DFT code (144 atoms): 38 s on one H200.", "RPBE relaxation of the bulk, in our DFT code (4 atoms): 6 s on 16 vCPUs (AMD EPYC).", "RPBE single point of the guest in the perfect crystal, in our DFT code (145 atoms): 37 s on one H100.", "RPBE single point of the perfect supercell, in our DFT code (144 atoms): 21 s on one H200.", "r²SCAN single point of the bicrystal with its guests, in our DFT code (396 atoms): 71 s on one H100.", "r²SCAN single points of the grains' perfect crystals, in our DFT code (4 atoms): 15 s on one H100.", "PBEsol single point of the bicrystal with its guests, in our DFT code (396 atoms): 40 s on one H100.", "PBEsol single points of the grains' perfect crystals, in our DFT code (4 atoms): 11 s on one H100.", "RPBE single point of the bicrystal with its guests, in our DFT code (396 atoms): 24 s on one H100.", "RPBE single points of the grains' perfect crystals, in our DFT code (4 atoms): 14 s on one H100.", "r²SCAN single point of the bicrystal, in our DFT code (388 atoms): 67 s on one H100.", "PBEsol single point of the bicrystal, in our DFT code (388 atoms): 35 s on one H100.", "RPBE single point of the bicrystal, in our DFT code (388 atoms): 36 s on one H100.", "r²SCAN transmission in our DFT code, 2 runs (570 to 574 atoms): 954 to 961 s each on one H100.", "PBEsol transmission in our DFT code, 2 runs (570 to 574 atoms): 817 to 851 s each on one H100.", "LAK transmission in our DFT code, 2 runs (570 to 574 atoms): 1,061 to 1,071 s each on one H100.", "r²SCAN relaxation of the boundary with its guests taken out again, in our DFT code (388 atoms): 27 s on one H100."]}